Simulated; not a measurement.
{"formula": "Cs6CdS4", "space_group": "P6_3mc", "property": "relaxed structure and formation energy", "method": {"name": "r²SCAN+rVV10", "program": "dft"}, "notes": ["A learned potential took the relaxation's first steps, and DFT finished it. No distortion of lower symmetry was looked for, except any that an order of spins or orbitals brings, so the crystal may be unstable against one.", "The hull is built from a list of measured and predicted phases of these elements, in the same method. Most of those were relaxed by a learned potential and then loosely by DFT, which in a few left the potential's cell as it was.", "A label such as Cs1 counts that element's sites, in the structure's order.", "The formation energy is relative to bcc Cs, hcp Cd and orthorhombic S₈.", "Our list of phases has no other structure of this formula, so none was compared.", "The gap in r²SCAN+rVV10 is typically 20 to 30% too narrow, by our tests."], "structure": {"cell": {"a": 10.709, "c": 8.299}, "sites": [["Cs", "6c", 0.1465, 0.8535, 0], ["Cs", "6c", 0.4698, 0.5302, 0.3168], ["Cd", "2b", "1/3", "2/3", 0.7033], ["S", "2b", "1/3", "2/3", 0.0169], ["S", "6c", 0.1993, 0.8007, 0.6085]], "relaxed_in": "r²SCAN+rVV10", "before_relaxation": {"source": "a calculated one from the Alexandria database", "space_group": "P6_3mc", "cell": {"a": 10.867, "c": 8.528}, "sites": [["Cs", "6c", 0.1467, 0.8533, 0], ["Cs", "6c", 0.4679, 0.5321, 0.3265], ["Cd", "2b", "1/3", "2/3", 0.7142], ["S", "2b", "1/3", "2/3", 0.0247], ["S", "6c", 0.1992, 0.8008, 0.6171]]}}, "values": {"formation_energy_eV_per_atom": -1.279, "energy_above_hull_meV_per_atom": 0, "cohesive_energy_eV_per_atom": 2.94, "band_gap_eV": 2.11, "gap_is_direct": true, "least_direct_gap_eV": 2.11, "density_g_per_cm3": 4.18, "volume_Å3_per_atom": 37.47, "magnetic_order": "none", "dimensions_of_bonding": 3, "is_polar": true, "nearest_neighbours_Å": {"Cd–S": 2.6, "Cs–S": 3.39}, "neighbours": {"Cs1": "4 S (1 at 3.39, 2 at 3.44 and 1 at 3.47 Å) [CsS₄, with angles of 76, 104, 109 and 137°]", "Cs2": "6 S at 3.49 to 4.01 Å, 1 Cd at 3.77 Å and 2 Cs at 3.87 Å [CsS₆ octahedron, uneven bonds, angles 66 to 103°]", "Cd": "4 S (1 at 2.60 and 3 at 2.61 Å) [CdS₄ tetrahedron]", "S1": "1 Cd at 2.60 Å and 9 Cs (3 at 3.47, 3 at 3.55 and 3 at 4.01 Å)", "S2": "1 Cd at 2.61 Å and 7 Cs at 3.39 to 3.66 Å"}, "lowest_mixture_of_other_formulas": [{"formula": "Cs2S", "space_group": "Pnma", "share_of_atoms": 0.545, "formation_energy_eV_per_atom": -1.279, "structure_is_from": "the Materials Project"}, {"formula": "Cs2CdS2", "space_group": "Ibam", "share_of_atoms": 0.455, "formation_energy_eV_per_atom": -1.222, "structure_is_from": "OQMD"}], "energy_above_that_mixture_meV_per_atom": -25}, "notes_on_the_results": {"notes": ["The relaxed crystal is itself among the listed phases, one from Alexandria.", "No moments survive from a start with parallel spins.", "The band gap is direct, at Γ."], "on_the_method": {"known_error": "On compounds with a large volume per atom in our tests, it missed measured formation enthalpies by 0.06 eV per atom and volumes by 1.7% on average. Its competing phases and elements may have used any of our builds. Put on one zero, their energies agreed within 0.13 meV per atom in nine of ten, but about one magnetic run in fifty ended in another state."}}, "run_times": {"relaxation_and_ground_state": ["The learned potential PET-MAD, first guess at the structure, which DFT may not use (22 atoms): 12 s on 4 vCPUs (Intel Xeon).", "r²SCAN+rVV10 single point (22 atoms, 3×3×3 k-mesh, spin-polarised): 19 s on 16 vCPUs (Intel Xeon).", "r²SCAN+rVV10 relaxation, 2 runs (22 atoms): 12 s (3×3×3 k-mesh, 5 steps) and 22 s (80 k-points, 2 steps) on 16 vCPUs (Intel Xeon).", "r²SCAN+rVV10 single point with band energies (22 atoms, 3×3×3 k-mesh, bands at 28 k-points): 28 s on 16 vCPUs (Intel Xeon).", "r²SCAN+rVV10 single point with band energies (22 atoms, 3×3×3 k-mesh, bands at 3 k-points): 30 s on 4 vCPUs (Intel Xeon).", "Together these used 24 vCPU-minutes."]}}